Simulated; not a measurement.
{"formula": "ScCrO3", "space_group": "Pnma", "property": "dielectric response", "method": {"name": "r²SCAN+U (U = 1 eV on Cr) finite displacements for the vibrations and the Born charges, by forces and Berry phases, and HSE06 perturbation theory for the electronic permittivity, at 0 K, in its magnetic order", "program": "dft", "known_error": "In our tests of this method on magnetic insulators in which HSE06 gave a value, most of them with a U, the electronic permittivity was typically 5% from the measured one (12 crystals, whose mean errors reached 10%), and the static one typically 7% (15, many measured at room temperature, whose mean errors reached 21%)."}, "notes": ["Perturbation theory here doesn't take r²SCAN with spin, so the electronic permittivity is HSE06's, on the same structure.", "The indices and the reflectance, at normal incidence, hold well below the gap and above the vibrations, and the polarisability is by Clausius and Mossotti's relation. A single permittivity is a mean over directions, and the single index and the reflectance follow from the mean electronic permittivity. The principal indices are listed lowest first, and the birefringence is their spread.", "Tensors have x along a and y in the plane of a and b, and a Born tensor is that of the atom at its site's listed position, with a row for each direction of the field. An element's sites are numbered in the structure's order.", "The listed frequencies are harmonic, at Γ and transverse, with each degenerate set given once. Stability away from Γ wasn't calculated.", "The remaining notes are on the crystal's structure and ground state.", "In our tests on oxides, the gap in r²SCAN with a U missed measured ones by 0.5 eV on average, and was about as often too wide as too narrow.", "r²SCAN+U can choose the wrong magnetic order, or give one to a crystal that really has none."], "structure": {"cell": {"a": 5.359, "b": 7.403, "c": 5.026}, "sites": [["Sc", "4c", 0.0718, 0.25, 0.4748], ["Cr", "4a", 0, 0, 0], ["O", "4c", 0.4395, 0.25, 0.6388], ["O", "8d", 0.1911, 0.5701, 0.6847]], "relaxed_in": "r²SCAN+U (U = 1 eV on Cr)", "starting_structure": "a calculated one from the Materials Project"}, "values": {"static_permittivity": 19.3, "electronic_permittivity": 4.85, "ionic_permittivity": 14.5, "refractive_index": 2.2, "principal_refractive_indices": [2.171, 2.201, 2.234], "birefringence": 0.063, "reflectance_below_the_gap": 0.141, "electronic_polarisability_Å3_per_formula_unit": 6.69, "static_permittivity_tensor": [[16.5, 0, 0], [0, 22.7, 0], [0, 0, 18.7]], "electronic_permittivity_tensor": [[4.99, 0, 0], [0, 4.71, 0], [0, 0, 4.85]], "born_charges_e": [{"site": "Sc", "mean": 3.96, "tensor": [[4.21, 0, 0.14], [0, 3.55, 0], [0.26, 0, 4.12]]}, {"site": "Cr", "mean": 3.23, "tensor": [[3.38, -0.12, 0.02], [-0.2, 3.12, -0.08], [0.21, 0.21, 3.19]]}, {"site": "O1", "mean": -2.39, "tensor": [[-1.95, 0, -0.56], [0, -2.85, 0], [-0.5, 0, -2.37]]}, {"site": "O2", "mean": -2.4, "tensor": [[-2.82, 0.23, 0.48], [0.23, -1.91, 0.03], [0.49, -0.04, -2.47]]}], "infrared_active_frequencies_cm-1": [143, 187, 214, 234, 234, 268, 293, 334, 336, 352, 356, 391, 399, 427, 437, 466, 476, 518, 525, 527, 566, 574, 582, 603, 622], "permittivity_that_each_adds": [3.22, 0.49, 1.03, 1.02, 2.0, 1.15, 0.02, 0.4, 0.07, 0.01, 0.12, 0.03, 0.78, 0.0, 0.38, 1.11, 0.33, 0.8, 0.39, 0.22, 0.0, 0.0, 0.39, 0.24, 0.26], "other_optical_frequencies_cm-1": [98, 154, 164, 197, 198, 218, 221, 249, 276, 300, 310, 340, 354, 366, 378, 383, 412, 447, 466, 490, 495, 510, 520, 533, 546, 586, 589, 593, 607, 654, 707, 714], "highest_polar_longitudinal_frequency_cm-1": 798}, "ground_state": {"method": "r²SCAN+U", "program": "dft", "energy_above_hull_meV_per_atom": 23, "magnetic_order": "antiferromagnetic"}, "notes_on_the_results": {"notes": ["Of the 14.5 that the ions add to the mean permittivity, 3.22 comes from the vibration at 143 cm⁻¹ (kinetic energy 60% O, 22% Cr and 18% Sc) and 2.00 from that at 234 cm⁻¹ (49% Sc, 28% O and 23% Cr). The polar vibrations' mean frequency, weighted by what each adds and taken over inverse squares, is 222 cm⁻¹.", "The lowest optical vibration's kinetic energy is 52% O, 27% Sc and 21% Cr, and the highest one's 100% O.", "The structure's symmetry forbids piezoelectricity.", "For comparison, the crystal was relaxed again and calculated wholly in PBEsol, with a U of 2.8 eV on Cr. Its volume there is 1.1% smaller. That gives a mean electronic permittivity of 5.96 and a static one of 20.5, with the lowest vibration at 86 cm⁻¹. That relaxation, and any run in PBEsol with phonons or Berry phases, count in this record's times, but not in its values."]}, "run_times": {"this_property": ["r²SCAN+U finite-difference Γ-point phonons with their ground state (20 atoms, 72 k-points, spin-polarised): 13 min on 16 vCPUs (AMD EPYC).", "r²SCAN+U single point with Berry-phase polarisation, 18 runs (20 atoms, 144 k-points, spin-polarised): 68 s to 2.2 min each on 16 vCPUs (AMD EPYC), summing to 29 min.", "HSE06 single point (20 atoms, 24 k-points, spin-polarised): 36 s on 16 vCPUs (AMD EPYC).", "HSE06 DFPT permittivity and Born charges with their ground state (20 atoms, 24 k-points, spin-polarised): 16 min on 16 vCPUs (Intel Xeon).", "PBEsol+U single point (20 atoms, 54 k-points, spin-polarised): 17 s on 4 vCPUs (AMD EPYC).", "PBEsol+U single point (20 atoms, 200 k-points, spin-polarised): 18 s on 16 vCPUs (AMD EPYC).", "PBEsol+U relaxation (20 atoms, 54 k-points, spin-polarised, 6 steps): 12 s on 16 vCPUs (AMD EPYC).", "PBEsol+U single point with band energies, 2 runs (20 atoms, 200 k-points, spin-polarised): 15 s (bands at 22 k-points) and 24 s (bands at 111 k-points) on 16 vCPUs (AMD EPYC).", "PBEsol+U DFPT Γ-point phonons, permittivity and Born charges with their ground state (20 atoms, 72 k-points, 288-point k-mesh for the field's response in a reduced basis, spin-polarised): 15 min on 16 vCPUs (AMD EPYC).", "Together these used 20 vCPU-hours."]}}